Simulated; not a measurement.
{"reaction": "[MoO₂(OH)₂(H₂O)] + C₆H₅NO₂ ⇌ [MoO₂(C₆H₄NO₂)(OH)(H₂O)] + H₂O", "what": "Exchange of hydroxide, oxide or water for C₆H₅NO₂, to give Mo(VI) with 1 × picolinate, at a net charge of 0", "ligand": {"name": "picolinate", "as_a_neutral_molecule": "C₆H₅NO₂", "SMILES_without_its_movable_protons,_and_with_its_donors_numbered": "[n:1]1ccccc1C([O-:2])=[O:3]"}, "about": "An equilibrium in water at 25 °C and infinite dilution, of the sort that decides what wet etches, cleans and polishes dissolve and keep in solution. A complex here has one central atom, and is given in its lowest form found, with whatever number of bound waters that has. Ions and ligands are crossed to fill series, so many of these species would really precipitate, polymerise or react further, or form too slowly to be seen, and none of that is considered.", "series": ["Exchange of hydroxide, oxide or water for C₆H₅NO₂, to give M(VI) with 1 × picolinate, at a net charge of 0", "Exchange of hydroxide, oxide or water for L, with a charge of 0, to give Mo(VI) with 1 × L, at a net charge of 0", "Exchange of hydroxide, oxide or water for C₆H₅NO₂, to give Mo(VI) with n × picolinate, at a net charge of 0", "Exchange of hydroxide, oxide or water for C₆H₅NO₂, to give Mo(VI) with 1 × picolinate, at a net charge of q"], "method": {"solvent": "There are two models of the water, both inside a continuum. The fuller one gives each solute 12 explicit outer waters, beyond any that are bound to its centre. The other has no outer waters. The continuum has no hydrogen bonds, and hydrates small or highly charged ions too weakly, so without outer waters a reaction that neutralises charge is often too favourable by many powers of ten.", "structures": "The learned potential OrbMol-v2, with a cheap continuum and corrections from DFT, searched the number of bound waters, the donors, the protons' places, the shape and the conformation. The lowest forms were then relaxed in B3LYP-D4 by PySCF, in C-PCM water with SMD's radii, with def2-SVP on H to F, def2-TZVP on heavier atoms (less the main groups' f functions), and diffuse functions on N, chalcogens and halogens. They were ranked by their free energy in ωB97M-V, the main method, less 8 kJ/mol for each bound water, which is our estimate of its gain from outer waters. The lowest was given outer waters, as were any close second and any likely form with one or two more bound waters, which may last only among outer ones. The lowest of those was then taken, by that method and the potential's vibrations, or by DFT's own where those were in doubt. It's used in every method. The model with no outer waters uses the form from which that cluster was begun, which needn't be its own lowest. Except under its clusters, a species is described below as it is with no outer waters.", "outer_waters": "The learned potential searched about 250 arrangements of the outer waters on that form, and B3LYP-D4 relaxed the whole of the likeliest cluster in which the solute keeps its protons and ligands. Its vibrations are from one-sided differences of DFT's forces, less the potential's estimate of their anharmonic error. A solute X has the chemical potential of X(H₂O)₁₂, less that of (H₂O)₁₂ at a twelfth of the liquid's concentration. One minimum so stands for the liquid's many arrangements. Bound waters may come off as it relaxes, which leaves more than 12 outer ones, and those further ones are subtracted at water's own chemical potential. The solute's conformation isn't searched again among the waters, so it may keep an inner hydrogen bond that they would really open. A free ligand, or an ion with only water's ligands, usually has the mean of two or three independent searches. Any CCSD(T) value with outer waters is ωB97M-V's, plus what CCSD(T) changes in the reaction without them, in which each proton is for this counted as H₃O⁺ less H₂O. There is none if a species has another form among the waters.", "free_energies": "All methods share the terms for nuclear motion: a rigid rotor with B3LYP-D4's unscaled harmonic vibrations, from differences of its forces, with Grimme's free-rotor entropy for modes under about 100 cm⁻¹. Small imaginary wavenumbers, which waters' nearly free turns often give, count as real. The terms include the spin's multiplicity and the symmetry number, which for a complex and its clusters is that of its donors on the nearest ideal polyhedron, halved if it's chiral and its ligand isn't. A linear complex has the whole molecule's, if that is larger. Other forms, conformers and orbital degeneracy aren't counted. Solutes are at 1 mol/L, and water is the pure liquid.", "stand_ins": "So it searched again, with a closed-shell element standing in for the centre, for the outer waters of [MoO₂(OH)₂(H₂O)], and for the outer waters of [MoO₂(C₆H₄NO₂)(OH)(H₂O)]. DFT relaxed both results with the real element, and the second was taken if it was clearly lower or a new form.", "energies": "Final energies are single points by PySCF, in the def2-TZVPD basis with density fitting, in SMD's continuum of water at 25 °C, with SMD18's radii for Br and I and at least 2 Å for each metal. Elements past Kr have def2's scalar-relativistic core potentials, and there is no other relativity, no spin–orbit coupling and no counterpoise correction. The second continuum is C-PCM, with 1.2 times the van der Waals radii (1.32 Å for H, and at least 2.4 Å for metals) and no surface tensions. The values in a vacuum are on the same structures. There most ions with two or more negative charges don't bind their last electrons, which only the basis holds in. CCSD(T) is a composite estimate of its basis limit in a vacuum, with ωB97M-V's solvation energy added: Hartree–Fock in quadruple zeta, MP2's correlation extrapolated from triple and quadruple zeta (both by PySCF), and Psi4's DLPNO-CCSD(T) less its local MP2 in triple zeta, with its normal cut-offs, but for a tight one on pairs and looser ones on triples. The bases are jun-cc-pV(n+d)Z for H, B to F and Al to Cl, cc-pwCVnZ for the d block, and aug-cc-pwCVnZ less its highest diffuse shell for the heavier p block, with core potentials from Cu on. The d block's outer cores and the heavier p block's d shells are correlated, and other cores are frozen. On 14 small reactions of ours, the local approximation was 0.014 eV (0.6% of their mean size) from canonical CCSD(T) on average, and at most 0.04 eV (3%), and bound every complex a little too weakly. The local approximation can err more for a metal's oxo ions than for other species. On seven such reactions it was within 0.04 eV of canonical CCSD(T) for four, and off by 1.0, 2.2 and 2.3 powers of ten for the rest, the last being for HMnO₄'s pKa with no outer waters, which it puts at −2.0 against the canonical −4.3 (about 50% off).", "water": "With outer waters, a water molecule's chemical potential is the step from (H₂O)₁₂ to (H₂O)₁₃, by the means of about 16 searches of each. Without them, it's that of one molecule in the continuum, at 55.34 mol/L.", "properties": "Charges, spins and Wiberg's bond orders are of ωB97M-V's orbitals in SMD, in intrinsic atomic orbitals that are built on the free atoms' Hartree–Fock orbitals. The frontier levels are that calculation's too, where the lowest empty one is often a diffuse state, and the dipole is about the centre of mass.", "tests": "Of 464 species that were searched again with twice the starts, 13 came out over 14 kJ/mol lower with outer waters, which is 2.5 powers of ten in a constant, and 13 as much higher. The largest fall was 25 kJ/mol. Of 925 searches of outer waters on ions that had several, 1 ended over 25 kJ/mol above their middle one, or the lower of two. Such a stray is left out, but wouldn't be noticed in a complex with a ligand, which nearly always has only one. In 189 reactions with no outer waters, ωB97M-V/def2-QZVPPD was 2.9 kJ/mol from the main method on average (4.2% of their free energies' mean size). In 189 reactions with no outer waters, ωB97M-V by Psi4 was 0.9 kJ/mol from the main method on average (1.3% of their free energies' mean size).", "runs": "The runs below include those on rival forms, whose warnings needn't apply to the forms that are used."}, "doubts": ["Some of these results are doubtful; see the notes after them."], "results": [{"model": "with 12 outer waters", "equation": "[MoO₂(OH)₂(H₂O)] + C₆H₅NO₂ ⇌ [MoO₂(C₆H₄NO₂)(OH)(H₂O)] + H₂O", "known_error": "We found too few measured constants of this sort to check it. As a rough guide, this is the check of our binding constants. Against 553 binding constants that were measured, or follow from measured constants, ωB97M-V's values with 12 outer waters were 2.5 powers of ten off on average (50% of their mean size), with a mean error of +1.8.", "scatter": "Independent searches of one solute's outer waters scatter by about 6 kJ/mol, which here is a standard deviation of about 1.4 in the value.", "log₁₀ K of exchange": {"ωB97M-V": 6.9, "PBE0-D3(BJ)": 5.5, "r²SCAN-D4": 4.7}}, {"model": "with no outer waters", "equation": "[MoO₂(OH)₂(H₂O)] + C₆H₅NO₂ ⇌ [MoO₂(C₆H₄NO₂)(OH)(H₂O)] + H₂O", "known_error": "We found too few measured constants of this sort to check it. As a rough guide, this is the check of our binding constants. Against 553 binding constants that were measured, or follow from measured constants, ωB97M-V's values with no outer waters were 9.3 powers of ten off on average (185% of their mean size), with a mean error of +9.3.", "log₁₀ K of exchange": {"ωB97M-V": 5.2, "PBE0-D3(BJ)": 4.7, "r²SCAN-D4": 4.5, "LC-ωPBE-D3(BJ)": 5.6}, "in_another_continuum": {"ωB97M-V in C-PCM": 8.5}}], "free_energy's_parts_kJ_per_mol": {"ωB97M-V energy in a vacuum": -128.3, "ωB97M-V SMD solvation": 78.6, "B3LYP-D4 nuclear motion, with spin and symmetry": 20.1, "total with no outer waters": -29.5, "ωB97M-V change to the model with outer waters": -9.6, "total with 12 outer waters": -39.1}, "species": [{"species": "[MoO₂(OH)₂(H₂O)]", "spin": "singlet", "coordination_number": 5, "shape": "distorted trigonal bipyramidal", "opposite_each_other": ["H₂O and O"], "bonds_to_the_centre": [{"donor": "O", "B3LYP-D4_lengths_Å": [1.7, 1.703], "ωB97M-V_bond_orders": [1.75, 1.68]}, {"donor": "OH", "B3LYP-D4_lengths_Å": [1.896, 1.897], "ωB97M-V_bond_orders": [0.8, 0.8]}, {"donor": "H₂O", "B3LYP-D4_lengths_Å": [2.483], "ωB97M-V_bond_orders": [0.14]}], "ωB97M-V_charges_e": {"Mo": 1.93, "O, on average": -0.63, "OH, on average": -0.39, "H₂O": 0.1}, "most_positive_proton": {"on": "O", "ωB97M-V_charge_e": 0.43, "B3LYP-D4_bond_length_Å": 0.971}, "ωB97M-V_levels_eV": {"highest filled": -11.196, "lowest empty": 0.038}, "ωB97M-V_dipole_D": 10.47, "ωB97M-V_SMD_solvation_energy_kJ_per_mol": -120.3, "CCSD_T1_diagnostic": 0.0241, "B3LYP-D4_zero_point_energy_kJ_per_mol": 149.5, "symmetry_number": 1, "searched": {"relaxations by the learned potential": 264, "constitutions ranked by DFT": 19, "forms that DFT began to relax": 7}, "other_forms": [{"form": "[MoO₂(OH)₂]", "spin": "singlet", "shape": "tetrahedral", "donors": {"O": 2, "OH": 2}, "free_energy_above_it_with_no_outer_waters_kJ_per_mol": {"ωB97M-V": -6.1, "PBE0-D3(BJ)": -9.2, "r²SCAN-D4": -2.3, "LC-ωPBE-D3(BJ)": -9.4}}, {"form": "[MoO₂(OH)₂(H₂O)₂]", "spin": "singlet", "shape": "octahedral", "donors": {"O": 2, "OH": 2, "H₂O": 2}, "free_energy_above_it_with_no_outer_waters_kJ_per_mol": {"ωB97M-V": 10.7, "PBE0-D3(BJ)": 14.3, "r²SCAN-D4": 7.0, "LC-ωPBE-D3(BJ)": 12.9}}], "forms_compared_with_outer_waters": {"about": "Each is from its own search, and as DFT left it. Their free energies are by ωB97M-V and the learned potential's vibrations, and are unsure by about 10 kJ/mol. ", "forms": [{"form": "[MoO₂(OH)₂(H₂O)]", "spin": "singlet", "shape": "trigonal bipyramidal", "donors": {"O": 2, "OH": 2, "H₂O": 1}, "free_energy_kJ_per_mol": 0}, {"form": "[MoO₂(OH)₂(H₂O)₂]", "spin": "singlet", "shape": "octahedral", "donors": {"O": 2, "OH": 2, "H₂O": 2}, "free_energy_kJ_per_mol": 9}]}, "its_clusters_with_outer_waters": [{"hydrogen_bonds_given_to_the_outer_waters": 4, "hydrogen_bonds_taken_from_them": 5, "ωB97M-V_charge_on_them_e": 0.09, "B3LYP-D4_bonds_to_the_centre_Å": {"O": [1.704, 1.709], "OH": [1.871, 1.904], "H₂O": [2.471]}, "ωB97M-V_chemical_potential_less_that_with_no_outer_waters_kJ_per_mol": 11.8}, {"hydrogen_bonds_given_to_the_outer_waters": 4, "hydrogen_bonds_taken_from_them": 5, "ωB97M-V_charge_on_them_e": 0.13, "B3LYP-D4_bonds_to_the_centre_Å": {"O": [1.706, 1.715], "OH": [1.875, 1.879], "H₂O": [2.465]}, "ωB97M-V_chemical_potential_less_that_with_no_outer_waters_kJ_per_mol": 10.9}]}, {"species": "C₆H₅NO₂", "spin": "singlet", "the_ligands'_movable_protons_are_on": {"ring N": 1}, "most_positive_proton": {"on": "N", "ωB97M-V_charge_e": 0.381, "B3LYP-D4_bond_length_Å": 1.028}, "ωB97M-V_most_negative_donor's_charge_e": -0.73, "ωB97M-V_levels_eV": {"highest filled": -10.221, "lowest empty": -0.222}, "ωB97M-V_dipole_D": 16.2, "ωB97M-V_SMD_solvation_energy_kJ_per_mol": -129.1, "CCSD_T1_diagnostic": 0.0158, "B3LYP-D4_zero_point_energy_kJ_per_mol": 273.9, "symmetry_number": 1, "searched": {"relaxations by the learned potential": 352, "constitutions ranked by DFT": 4, "forms that DFT began to relax": 4}, "its_clusters_with_outer_waters": [{"hydrogen_bonds_given_to_the_outer_waters": 1, "hydrogen_bonds_taken_from_them": 3, "ωB97M-V_charge_on_them_e": -0.12, "ωB97M-V_chemical_potential_less_that_with_no_outer_waters_kJ_per_mol": 2.3}, {"hydrogen_bonds_given_to_the_outer_waters": 1, "hydrogen_bonds_taken_from_them": 4, "ωB97M-V_charge_on_them_e": -0.17, "ωB97M-V_chemical_potential_less_that_with_no_outer_waters_kJ_per_mol": 5.0}, {"hydrogen_bonds_given_to_the_outer_waters": 1, "hydrogen_bonds_taken_from_them": 3, "ωB97M-V_charge_on_them_e": -0.11, "ωB97M-V_chemical_potential_less_that_with_no_outer_waters_kJ_per_mol": -0.5}]}, {"species": "[MoO₂(C₆H₄NO₂)(OH)(H₂O)]", "spin": "singlet", "coordination_number": 6, "shape": "distorted octahedral", "opposite_each_other": ["H₂O and O", "O and ring N of C₆H₄NO₂", "OH and carboxyl O of C₆H₄NO₂"], "bonds_to_the_centre": [{"donor": "carboxyl O of C₆H₄NO₂", "B3LYP-D4_lengths_Å": [2.051], "ωB97M-V_bond_orders": [0.47]}, {"donor": "ring N of C₆H₄NO₂", "B3LYP-D4_lengths_Å": [2.318], "ωB97M-V_bond_orders": [0.27]}, {"donor": "O", "B3LYP-D4_lengths_Å": [1.697, 1.71], "ωB97M-V_bond_orders": [1.78, 1.7]}, {"donor": "OH", "B3LYP-D4_lengths_Å": [1.901], "ωB97M-V_bond_orders": [0.8]}, {"donor": "H₂O", "B3LYP-D4_lengths_Å": [2.4], "ωB97M-V_bond_orders": [0.16]}], "ωB97M-V_charges_e": {"Mo": 1.86, "C₆H₄NO₂": -0.41, "H₂O": 0.12, "OH": -0.37, "O, on average": -0.6}, "most_positive_proton": {"on": "O", "ωB97M-V_charge_e": 0.435, "B3LYP-D4_bond_length_Å": 0.971}, "ωB97M-V_levels_eV": {"highest filled": -10.209, "lowest empty": -0.394}, "ωB97M-V_dipole_D": 16.47, "ωB97M-V_SMD_solvation_energy_kJ_per_mol": -140.0, "CCSD_T1_diagnostic": 0.021, "B3LYP-D4_zero_point_energy_kJ_per_mol": 362.5, "symmetry_number": 0.5, "searched": {"relaxations by the learned potential": 220, "constitutions ranked by DFT": 32, "forms that DFT began to relax": 9}, "other_forms": [{"form": "[MoO₂(C₆H₄NO₂)(OH)]", "spin": "singlet", "shape": "trigonal bipyramidal", "donors": {"ring N of C₆H₄NO₂": 1, "carboxyl O of C₆H₄NO₂": 1, "OH": 1, "O": 2}, "free_energy_above_it_with_no_outer_waters_kJ_per_mol": {"ωB97M-V": 12.2, "PBE0-D3(BJ)": 5.6, "r²SCAN-D4": 12.1, "LC-ωPBE-D3(BJ)": 9.3}}], "B3LYP-D4_harmonic_wavenumbers_cm⁻¹": "60 66 118 123 148 163 166 190 203 210 248 266 276 293 305 325 372 387 430 455 458 554 584 621 658 705 721 770 777 842 868 918 936 981 1013 1046 1051 1066 1110 1153 1188 1293 1319 1376 1473 1505 1590 1630 1657 1708 3210 3223 3232 3234 3749 3760 3826", "B3LYP-D4_atoms_Å": "Mo 0.000 0.000 0.000; N 1.679 -0.241 -1.580; C 2.428 0.750 -2.078; C 3.383 0.512 -3.069; C 3.557 -0.788 -3.545; C 2.772 -1.817 -3.017; C 1.843 -1.496 -2.035; C 0.937 -2.502 -1.389; O 0.144 -1.986 -0.488; O 0.946 -3.690 -1.683; H 2.256 1.747 -1.670; H 3.976 1.342 -3.453; H 4.298 -1.001 -4.319; H 2.870 -2.849 -3.355; O 1.975 -0.652 1.199; O 0.741 1.734 0.239; O -1.219 0.408 -1.108; O -0.771 -0.355 1.485; H 2.823 -0.258 0.936; H 1.907 -0.509 2.157; H 1.436 1.853 0.909", "its_clusters_with_outer_waters": [{"hydrogen_bonds_given_to_the_outer_waters": 3, "hydrogen_bonds_taken_from_them": 4, "ωB97M-V_charge_on_them_e": 0.11, "B3LYP-D4_bonds_to_the_centre_Å": {"carboxyl O of C₆H₄NO₂": [2.063], "ring N of C₆H₄NO₂": [2.321], "O": [1.709, 1.724], "OH": [1.874], "H₂O": [2.258]}, "ωB97M-V_chemical_potential_less_that_with_no_outer_waters_kJ_per_mol": -5.0}], "the_first_cluster's_B3LYP-D4_atoms_Å": "Mo 0.000 0.000 0.000; N 1.595 0.376 -1.643; C 2.091 1.570 -1.984; C 2.980 1.708 -3.052; C 3.357 0.574 -3.772; C 2.835 -0.670 -3.405; C 1.954 -0.721 -2.331; C 1.313 -1.989 -1.845; O 0.532 -1.819 -0.814; O 1.512 -3.075 -2.376; H 1.765 2.425 -1.391; H 3.366 2.696 -3.306; H 4.050 0.655 -4.612; H 3.097 -1.585 -3.936; O 1.989 -0.331 1.018; O 0.320 1.755 0.575; O -1.215 0.331 -1.154; O -0.777 -0.769 1.333; H 2.589 -1.074 0.732; H 1.969 -0.327 2.011; H 0.876 1.972 1.384; O 4.153 -1.912 4.024; H 4.960 -1.692 3.534; H 3.718 -2.623 3.495; O -2.398 0.839 3.067; H -1.879 1.671 3.190; H -1.863 0.293 2.459; O -2.270 -0.446 5.449; H -2.360 0.222 6.145; H -2.356 0.055 4.593; O -0.974 3.168 3.495; H -0.028 2.942 3.346; H -1.030 3.420 4.429; O 0.159 -2.980 2.858; H -0.134 -2.276 2.244; H 0.160 -2.533 3.736; O -0.894 0.646 -3.997; H 0.053 0.803 -4.131; H -0.991 0.559 -3.029; O 0.205 -1.480 5.179; H -0.695 -1.093 5.354; H 0.513 -1.842 6.023; O 1.577 2.361 2.817; H 1.876 1.511 3.230; H 2.351 2.942 2.783; O 2.722 -3.716 2.501; H 1.759 -3.476 2.610; H 2.776 -4.678 2.602; O 2.097 -0.133 3.701; H 1.387 -0.557 4.241; H 2.907 -0.676 3.868; O 3.604 -2.342 0.325; H 3.357 -2.945 1.069; H 4.530 -2.109 0.485; O -0.868 3.884 -0.742; H -0.543 4.686 -0.307; H -0.426 3.149 -0.262"}], "notes_on_the_results": {"doubts": ["[MoO₂(C₆H₄NO₂)(OH)(H₂O)]: In a cluster with outer waters: It has an imaginary wavenumber of 108i cm⁻¹, which was counted as real, so it may not be a minimum."]}, "run_times": ["a search by a learned potential (OrbMol-v2, with a cheap continuum), with single points by B3LYP-D4 in C-PCM water in PySCF, 3 runs (3 to 14 atoms): 18 to 163 s each on 8 vCPUs (AMD EPYC).", "relaxation of the likeliest forms by B3LYP-D4 in C-PCM water, in PySCF, 3 runs (13 to 24 atoms): 57 to 760 s each on 8 vCPUs (AMD EPYC, Intel Xeon).", "a search by a learned potential (OrbMol-v2, with a cheap continuum), with single points and forces by B3LYP-D4 in C-PCM water in PySCF, 2 runs (14 to 16 atoms): 176 to 185 s each on 8 vCPUs (AMD EPYC).", "relaxation of the likeliest forms by B3LYP-D4 in C-PCM water, in PySCF, 3 runs (3 to 14 atoms): 17 to 112 s each on 4 vCPUs (AMD EPYC).", "vibrations by B3LYP-D4 in C-PCM water, in PySCF, 4 runs (3 to 14 atoms): 5 to 304 s each on 4 vCPUs (AMD EPYC, Intel Xeon).", "def2-TZVPD single points in PySCF, in four functionals in SMD water, and in ωB97M-V also in C-PCM and a vacuum, 10 runs (3 to 21 atoms): 11 to 1,659 s each on 4 vCPUs (AMD EPYC, Intel Xeon).", "vibrations by B3LYP-D4 in C-PCM water, in PySCF, 3 runs (13 to 21 atoms): 215 to 438 s each on 16 vCPUs (AMD EPYC).", "a search for forms with more bound waters by a learned potential (OrbMol-v2, with a cheap continuum), with single points by B3LYP-D4 in C-PCM water in PySCF, 2 runs (16 to 24 atoms): 39 to 99 s each on 8 vCPUs (AMD EPYC).", "a search of outer waters by a learned potential (OrbMol-v2, with a cheap continuum), 8 runs (46 to 57 atoms): 617 to 1,127 s each on 32 vCPUs (AMD EPYC, Intel Xeon).", "relaxation with outer waters by B3LYP-D4 in C-PCM water, in PySCF, 13 runs (46 to 57 atoms): 554 to 2,077 s each on 16 vCPUs (AMD EPYC, Intel Xeon).", "a search of outer waters by a learned potential (OrbMol-v2, with a cheap continuum), with a closed-shell stand-in for the centre, 5 runs (46 to 57 atoms): 725 to 1,471 s each on 32 vCPUs (AMD EPYC, Intel Xeon).", "def2-TZVPD single points in PySCF, in three functionals in SMD water, 7 runs (46 to 50 atoms): 861 to 1,210 s each on 16 vCPUs (AMD EPYC, Intel Xeon).", "vibrations with outer waters by B3LYP-D4 in C-PCM water, in PySCF, 13 runs (46 to 57 atoms): 984 to 2,840 s each on 32 vCPUs (AMD EPYC).", "a search by a learned potential (OrbMol-v2, with a cheap continuum), with single points and forces by B3LYP-D4 in C-PCM water in PySCF (27 atoms): 681 s on 16 vCPUs (Intel Xeon).", "def2-TZVPD single points in PySCF, in four functionals in SMD water, and in ωB97M-V also in C-PCM and a vacuum (24 atoms): 720 s on 8 vCPUs (AMD EPYC).", "def2-TZVPD single points in PySCF, in three functionals in SMD water (57 atoms): 1,318 s on 32 vCPUs (AMD EPYC)."]}